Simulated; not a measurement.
{"formula": "BaCoSi2", "space_group": "Pmmn", "property": "plasma frequency and Fermi velocity", "method": {"name": "r²SCAN", "program": "The DFT code and BoltzTraP2 26.3.1", "known_error": "In our tests on 28 metals, its plasma frequencies missed the measured ones by 13% in the median and were mostly too high, most of all in the magnets Fe and FeSn, at 1.7 and 2.6 times the measured."}, "notes": ["BoltzTraP2 interpolated the bands from 1456 irreducible k-points. The sums over the Fermi surface are at 300 K, without spin–orbit coupling. The plasma frequency is Drude's, unscreened. All electrons are taken to have one mean free path λ, which isn't calculated. Correlations that make electrons heavier are left out.", "The remaining notes are on the crystal's structure and ground state.", "r²SCAN puts the magnetic metals Cr, Fe and Co too low in energy beside many of their compounds, so one that has been made can seem unstable, most of all where that element is among its competing phases."], "values": {"plasma_frequency_eV": 3.57, "rms_fermi_velocity_1e5_m_per_s": 4.14, "resistivity_times_mean_free_path_1e-16_ohm_m2": 17.9, "lowest_plasma_frequency_eV": 1.11, "highest_plasma_frequency_eV": 4.88, "resistivity_times_mean_free_path_along_best_axis_1e-16_ohm_m2": 10.5, "resistivity_times_mean_free_path_along_worst_axis_1e-16_ohm_m2": 106}, "structure": {"origin_choice": 2, "cell": {"a": 3.872, "b": 6.454, "c": 6.472}, "sites": [["Ba", "2a", 0.25, 0.25, 0.1098], ["Co", "2b", 0.25, 0.75, 0.4212], ["Si", "4e", 0.25, 0.0547, 0.6127]], "relaxed_in": "r²SCAN", "starting_structure": "a calculated one from the Alexandria database"}, "ground_state": {"method": "r²SCAN", "program": "dft", "energy_above_hull_meV_per_atom": 44, "magnetic_order": "none"}, "notes_on_the_results": {"notes": ["The plasma frequency is 4.88 eV along a, 3.64 along b and 1.11 along c, with a root mean square of 3.57. On their own k-mesh, these sums have 0.58 states per eV and atom at the Fermi level.", "The resistivity times λ is 10.5 × 10⁻¹⁶ Ω m² along a, 16.0 along b and 106 along c, with a harmonic mean of 17.9."]}, "run_times": {"this_property": ["r²SCAN single point with band energies (8 atoms, 300 k-points, bands at 90 k-points): 18 s on 4 vCPUs (AMD EPYC).", "r²SCAN single point with band energies, 6 runs (8 atoms, 300 k-points): from 6 s (bands at 320 k-points) to 19 s (bands at 1,456 k-points) on 16 vCPUs (AMD EPYC), summing to 64 s.", "BoltzTraP2, band interpolation and Boltzmann transport, 4 runs (8 atoms, 4 bands): from 4 s (90 irreducible k-points) to 11 s (1,456 irreducible k-points) on 4 vCPUs (AMD EPYC), summing to 23 s.", "Together these used 20 vCPU-minutes."]}}